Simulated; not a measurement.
{"formula": "Al2Te4O11", "space_group": "P2_1/c", "property": "elastic stiffness", "method": {"name": "r²SCAN, from the stresses under strains of about 1% with the atoms relaxed, at 0 K", "program": "dft", "known_error": "In our tests of r²SCAN on semiconductors and insulators without moments, the bulk modulus was typically 6% from the measured one (167 crystals), and the shear modulus 4%, mostly too high (57)."}, "notes": ["The constants are the independent ones, in Voigt's notation, with x along a and y in the plane of a and b.", "The first three moduli are a polycrystal's, as Hill's means of Reuss's and Voigt's bounds, and they give the sound speeds and the Debye temperature. The hydrostatic bulk modulus is a single crystal's, in the limit of zero pressure. The minimum conductivity is Cahill's estimate of what vibrations alone would carry in the same solid fully disordered, at high temperature, and isn't the crystal's.", "An elastically stable crystal can still have unstable vibrations.", "The values leave out spin–orbit coupling.", "The remaining notes are on the crystal's structure and ground state.", "The gap in r²SCAN is typically 20 to 30% too narrow, by our tests."], "caution": "The crystal's structure or ground state is in some doubt; see the notes after the results.", "structure": {"cell": {"a": 6.89, "b": 7.521, "c": 9.578, "beta": 100.2}, "sites": [["Al", "4e", 0.182, 0.0026, 0.6136], ["Te", "4e", 0.176, 0.6436, 0.4143], ["Te", "4e", 0.3525, 0.1386, 0.3212], ["O", "2a", 0, 0, 0], ["O", "4e", 0.0347, 0.6298, 0.2309], ["O", "4e", 0.0585, 0.6353, 0.9508], ["O", "4e", 0.2894, 0.1222, 0.7816], ["O", "4e", 0.3302, 0.1462, 0.5126], ["O", "4e", 0.3724, 0.6799, 0.1499]], "relaxed_in": "r²SCAN", "starting_structure": "a calculated one from the Materials Project"}, "values": {"bulk_modulus_GPa": 63.8, "shear_modulus_GPa": 41.8, "young_modulus_GPa": 103, "poisson_ratio": 0.23, "elastically_stable": true, "elastic_constants_GPa": {"C11": 122, "C12": 18.2, "C13": 16.1, "C22": 126, "C23": 66.4, "C33": 137, "C44": 54.9, "C55": 37.2, "C66": 32.6, "C15": 4.6, "C25": -7.5, "C35": -16.5, "C46": -1.0}, "density_g_per_cm3": 5.03, "hydrostatic_bulk_modulus_GPa": 62.5, "bulk_modulus_bounds_GPa": [62.5, 65.1], "shear_modulus_bounds_GPa": [39.7, 43.9], "universal_anisotropy_index": 0.57, "bulk_over_shear_modulus": 1.53, "young_moduli_along_x_y_z_GPa": [118, 92.6, 96.9], "linear_compressibilities_along_x_y_z_per_TPa": [6.8, 4.74, 4.46], "longitudinal_sound_speed_km_per_s": 4.87, "transverse_sound_speed_km_per_s": 2.88, "mean_sound_speed_km_per_s": 3.19, "debye_temperature_K": 391, "minimum_lattice_thermal_conductivity_W_per_m_K": 1.0}, "ground_state": {"method": "r²SCAN", "program": "dft", "energy_above_hull_meV_per_atom": 0, "magnetic_order": "none"}, "notes_on_the_results": {"notes": ["The remaining notes are on the crystal's structure and ground state.", "Learned potentials relaxed some other structures of this formula and put them higher, and DFT didn't calculate them, so one may still be lower."]}, "run_times": {"this_property": ["r²SCAN relaxation in a fixed cell for the elastic constants, 5 runs (34 atoms, 40 k-points): from 14 s (4 steps) to 31 s (5 steps) on 16 vCPUs (AMD EPYC), summing to 2.0 min.", "r²SCAN relaxation in a fixed cell for the elastic constants, 4 runs (34 atoms, 40 k-points): from 4 s to 4 s (both of those: 6 steps) on one H100 GPU, summing to 17 s.", "Together these used 33 vCPU-minutes and 17 s of an H100."]}}